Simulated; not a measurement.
{"formula": "MgSb3", "space_group": "Pmm2", "property": "optical response and colour of a metal", "method": {"name": "r²SCAN+rVV10", "program": "dft", "known_error": "In our tests on 21 metals, its reflectance near 633 nm missed the measured one by 4 percentage points in the median, but by 19 to 28 in copper, TiN and AuAl₂, and in an earlier test by 38 in VN."}, "notes": ["The spectrum is that of independent particles, without local fields or spin–orbit coupling. The free electrons' damping isn't calculated, but taken as 0.1 eV. The transitions between bands are smeared by 0.1 eV, and their lifetimes, which would smooth peaks and dips, are left out.", "A reflectance is a flat surface's at normal incidence, and the colour is that of its mirror reflection in daylight. They and ε are means over polarisations. The film is free-standing and has that mean ε, and the sunlight is AM1.5G. The sphere is far smaller than the wavelength, and a value for a range is a mean over photon energy. The dip is the lowest clear local minimum from 390 to 750 nm, and its place is only rough.", "The lowest plasmon is taken as the first energy at which ε₁ rises through zero with an ε₂ under 2, or under 5 if that zero is sharp. The strongest peak of energy loss can lie far higher. Over 8 eV ε₁ often grazes zero, so the plasmon can be many eV wide, and another zero could have counted. Its energy hasn't been tested against measurement."], "structure": {"cell": {"a": 3.997, "b": 5.958, "c": 4.718}, "sites": [["Mg", "1a", 0, 0, 0], ["Sb", "1b", 0, 0.5, 0.0168], ["Sb", "1c", 0.5, 0, 0.49], ["Sb", "1d", 0.5, 0.5, 0.5926]], "relaxed_in": "r²SCAN+rVV10", "starting_structure": "a calculated one from the Alexandria database"}, "values": {"unscreened_plasma_energy_of_free_electrons_eV": 4.56, "least_unscreened_plasma_energy_over_polarisations_eV": 2.43, "polarisation_of_plasmon_and_onset": "along b", "lowest_plasmon_eV": 14.97, "interband_onset_eV": null, "reflectance_percent": {"450 nm": 55, "550 nm": 64, "633 nm": 62, "650 nm": 61}, "permittivity_at_633_nm": {"ε1": 3.9, "ε2": 23}, "dip_in_reflectance": {"wavelength_nm": 420, "reflectance_percent": 52}, "interband_ε2": {"0.5 eV": 31, "0.75 eV": 51, "1 eV": 40, "1.25 eV": 28, "1.5 eV": 22, "2 eV": 24, "3 eV": 16, "5 eV": 8.9}, "colour_CIELAB": {"L*": 84, "a*": -4, "b*": 7, "C*": 8}, "sunlight_absorbed_by_an_opaque_piece_percent": 37, "daylight_through_a_10_nm_film_percent": 17, "width_of_hyperbolic_range_eV": 0.27, "absorption_of_a_small_sphere_in_water_um2_per_um3": {"400 to 700 nm": 15, "700 to 1350 nm": 3.8}, "mean_interband_ε2_from_800_to_2500_nm": 37}, "ground_state": {"method": "r²SCAN+rVV10", "program": "dft", "energy_above_hull_meV_per_atom": 108, "magnetic_order": "none"}, "notes_on_the_results": {"notes": ["The free electrons' plasma energy is 4.56 eV (4.9 along a, 5.7 along b and 2.4 along c). The plasmon is given for light polarised along b, where the crystal conducts best. That polarisation's ε₁ first rises through zero at 2.80 eV, but with an ε₂ of 9.5 that is too damped to count as a plasmon. The lowest zero that is sharp, or has little loss, is the plasmon at 14.97 eV.", "Up to 8 eV, the mean ε₂ of the transitions between bands has local peaks of 52 at 0.7 eV and 28 at 2.2 eV. For light polarised along b, the ε₂ of the transitions between bands is already over 1 at 0.3 eV, the lowest energy that is looked at, so no onset is given. A clear window, in which it stays under 1 just above the plasmon, is looked for only where the plasmon lies under 5 eV.", "At 633 nm, by axis, ε is 3.7 + 27i along a, −15 + 13i along b and 23 + 29i along c. Depending on the polarisation, it reflects 56% along a, 74% along b and 55% along c, a contrast of 19 points.", "The absorption of a small sphere of it in water has no strong, clear peak between 0.5 and 5 eV, but rises to 57 μm² per μm³ by 5 eV. The sphere's plasmon needs ε₁ near −3.5 and a small ε₂.", "From 1.25 eV to 1.52 eV the crystal is hyperbolic: ε₁ is negative for one polarisation and positive for another, and in both larger in size than ε₂. The loss matters least at 1.36 eV, where ε is −1.2 + 21i along a, −42 + 27i along b and 25 + 16i along c. Its lower end is set by the negative ε₁, and just beyond it ε is −55 + 56i along b. Its upper end is set by the positive ε₁, and just beyond it ε is 25 + 25i along c."]}, "run_times": {"this_property": ["r²SCAN+rVV10 single point with independent-particle optics (4 atoms, 540 k-points, 270-point k-mesh for the optics, 60 bands, k·p interpolation between the k-points): 61 s on 4 vCPUs (Intel Xeon)."]}}